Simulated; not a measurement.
{"formula": "Tl4Y3ScS8", "space_group": "R-3m", "property": "orbital make-up of the electronic states", "method": {"name": "r²SCAN+rVV10, with Löwdin's projections of the states", "program": "our DFT code", "known_error": "In our tests on 61 crystals, our DFT code and VASP agreed within 0.05 eV on a centre and 1 point on a share nine times in ten, but another choice of orbitals often changes a share by 10 to 60% of itself, and typically moves a centre by 0.1 eV, or by 0.3 for an early metal's d and 0.7 for a metal's p."}, "notes": ["Our DFT code projects the states on free atoms' orbitals, made orthogonal by Löwdin's method, and our own script averages over energy, so counts and shares are approximate.", "A shell's centre is the mean energy of the middle 80% of its filled states, over all its element's atoms, and its marks are the means around their 10% and 90% points. Its count includes its share of the bonds, so a formally empty shell has one too.", "Energies are from the valence-band top, and states are counted down to −17 eV. A shell may have gaps between its marks, so its centre is a mean and needn't be a level. Weight in a distant band can pull a mark far out, and the centre too.", "The shares of the highest filled and the lowest empty state are means over any states that are degenerate with them. Those within 0.3 eV can differ, since a flatter band nearby can outweigh that state.", "The rest of the states lies in shells that aren't named, such as most elements' outer s, or in no orbital, as between the atoms. Most metals' empty p shells aren't projected on, so their neighbours' counts and shares take in part of that weight.", "The d shells of Y and Sc are wide enough to take in part of the neighbours' states, so their weight in the filled states can be too high.", "These states are calculated without spin–orbit coupling, which would split Tl 6p.", "The remaining notes are on the crystal's structure and ground state.", "The gap in r²SCAN+rVV10 is typically 20 to 30% too narrow, by our tests.", "With spin–orbit coupling a gap in r²SCAN+rVV10 is usually too narrow, so it needn't be nearer the real one than the gap without."], "structure": {"cell": {"a": 7.88, "c": 22.352}, "sites": [["Tl", "3a", 0, 0, 0], ["Tl", "9e", 0.5, 0, 0], ["Y", "9d", 0.5, 0, 0.5], ["Sc", "3b", 0, 0, 0.5], ["S", "6c", 0, 0, 0.2339], ["S", "18h", 0.1608, 0.8392, 0.5654]], "relaxed_in": "r²SCAN+rVV10", "starting_structure": "a calculated one from the Alexandria database"}, "values": {"filled_shells": {"Tl 6s": {"electrons_per_atom": 1.9, "centre_eV": -4.71, "lower_mark_eV": -6.4, "upper_mark_eV": -1.4}, "Tl 6p": {"electrons_per_atom": 0.9, "centre_eV": null, "lower_mark_eV": null, "upper_mark_eV": -2.3}, "Y 4d": {"electrons_per_atom": 1.8, "centre_eV": null, "lower_mark_eV": null, "upper_mark_eV": -1.8}, "Sc 3d": {"electrons_per_atom": 1.5, "centre_eV": null, "lower_mark_eV": null, "upper_mark_eV": -1.7}, "S 3p": {"electrons_per_atom": 4.7, "centre_eV": -2.69, "lower_mark_eV": -4.4, "upper_mark_eV": -1.5}}, "shares_within_0.3_eV_of_the_valence_band_top_percent": {"S 3p": 76, "Tl 6s": 20, "Y 4d": 1, "Tl 6p": 1, "the rest": 2}, "shares_within_0.3_eV_of_the_conduction_band_bottom_percent": {"Tl 6p": 39, "Sc 3d": 20, "Y 4d": 17, "S 3p": 11, "Tl 6s": 1, "the rest": 11}, "shares_of_the_highest_filled_state_percent": {"S 3p": 78, "Tl 6s": 20, "the rest": 2}, "shares_of_the_lowest_empty_state_percent": {"Tl 6p": 69, "S 3p": 18, "the rest": 13}}, "ground_state": {"method": "r²SCAN+rVV10", "program": "our DFT code", "energy_above_hull_meV_per_atom": 9, "magnetic_order": "none"}, "notes_on_the_results": {"notes": ["Part of Tl 6p lies far down, among the s bands, which pull its lower mark down to −12.6 eV, and can pull its centre too, which comes out at −5.27 eV, so neither is given as a value.", "Part of Y 4d lies far down, among the s bands, which pull its lower mark down to −12.4 eV, and can pull its centre too, which comes out at −4.05 eV, so neither is given as a value.", "Part of Sc 3d lies far down, among the s bands, which pull its lower mark down to −9.3 eV, and can pull its centre too, which comes out at −3.07 eV, so neither is given as a value."]}, "run_times": {"this_property": ["Our DFT code, r²SCAN+rVV10 single point with density of states (16 atoms, 4×4×4 k-mesh, 9×9×9 k-mesh for the density of states): 31 s on 16 vCPUs (Intel Xeon)."]}}